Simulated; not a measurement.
{"formula": "V5MoRu4", "space_group": "P4/mmm", "property": "orbital make-up of the electronic states", "method": {"name": "r²SCAN, with Löwdin's projections of the states", "program": "our DFT code", "known_error": "In our tests on 61 crystals, our DFT code and VASP agreed within 0.05 eV on a centre and 1 point on a share nine times in ten, but another choice of orbitals often changes a share by 10 to 60% of itself, and typically moves a centre by 0.1 eV, or by 0.3 for an early metal's d and 0.7 for a metal's p."}, "notes": ["Our DFT code projects the states on free atoms' orbitals, made orthogonal by Löwdin's method, and our own script averages over energy, so counts and shares are approximate.", "A shell's centre is the mean energy of the middle 80% of its filled states, over all its element's atoms, and its marks are the means around their 10% and 90% points. Its count includes its share of the bonds, so a formally empty shell has one too.", "Energies are from the Fermi level, and states are counted down to −12 eV, or −17 for V 3d and Mo 4d. A shell may have gaps between its marks, so its centre is a mean and needn't be a level. Weight in a distant band can pull a mark far out, and the centre too.", "Densities of states are of both spins, and are converged to about 5%, except beside narrow peaks and in dips. Those at the Fermi level are averaged over about 0.1 eV, so beside a steep edge they take in its tail.", "The rest of the states lies in shells that aren't named, such as most elements' outer s, or in no orbital, as between the atoms. Most metals' empty p shells aren't projected on, so their neighbours' counts and shares take in part of that weight.", "The remaining notes are on the crystal's structure and ground state.", "r²SCAN can give a metal moments that are too large, or that the real one lacks, and can choose the wrong order."], "values": {"filled_shells": {"V 3d": {"electrons_per_atom": 3.8, "centre_eV": -2.6, "lower_mark_eV": -4.8, "upper_mark_eV": -0.4}, "Mo 4d": {"electrons_per_atom": 5.4, "centre_eV": -2.68, "lower_mark_eV": -4.5, "upper_mark_eV": -0.9}, "Ru 4d": {"electrons_per_atom": 7.3, "centre_eV": -3.51, "lower_mark_eV": -5.1, "upper_mark_eV": -1.7}}, "states_at_the_fermi_level_per_eV_per_atom": 0.89, "mean_states_per_eV_per_atom_in_ranges_from_the_fermi_level": {"−1.5 to 0 eV": 0.62, "−0.3 to 0 eV": 0.76, "0 to 0.3 eV": 1.02, "0 to 1.5 eV": 1.65}, "shares_at_the_fermi_level_percent": {"V 3d": 68, "Ru 4d": 24, "Mo 4d": 3, "the rest": 6}, "states_at_the_fermi_level_per_eV_per_atom_of_its_element": {"V 3d": 1.2, "Mo 4d": 0.24, "Ru 4d": 0.53}}, "structure": {"cell": {"a": 3.005, "c": 15.045}, "sites": [["V", "1a", 0, 0, 0], ["V", "2g", 0, 0, 0.1992], ["V", "2g", 0, 0, 0.4004], ["Mo", "1d", 0.5, 0.5, 0.5], ["Ru", "2h", 0.5, 0.5, 0.0986], ["Ru", "2h", 0.5, 0.5, 0.298]], "relaxed_in": "r²SCAN", "starting_structure": "a calculated one from the Alexandria database"}, "ground_state": {"method": "r²SCAN", "program": "our DFT code", "energy_above_hull_meV_per_atom": 22, "magnetic_order": "ferromagnetic"}, "notes_on_the_results": {"notes": ["Within 1.5 eV of the Fermi level the density of states, per eV and atom and averaged over about 0.1 eV, is highest (2.25) at +0.80 eV. Within 1.5 eV of the Fermi level it is lowest (0.50) at −0.45 eV."]}, "run_times": {"this_property": ["Our DFT code, r²SCAN single point with density of states (10 atoms, 432 k-points, 2,420-point k-mesh for the density of states, spin-polarised): 41 s on 16 vCPUs (AMD EPYC)."]}}